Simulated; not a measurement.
{"formula": "Bi2Se3", "space_group": "C2/m", "property": "point defect", "of": {"defect": "As on Se's site", "site": ["Se", "4i", 0.1705, 0, 0.1391]}, "method": {"name": "r²SCAN+rVV10 supercell at one k-point, searched from several starting structures in PBEsol, corrected for its size, and set against HSE06's band edges", "program": "VASP 6.6.1, with our DFT code for the band edges and the permittivity, and pydefect 0.10.1 for the correction", "known_error": "Twenty-four acceptors' levels were 0.26 eV from measured ones on average, and mostly too deep; formation energies were 0.5 eV off for Schottky and Frenkel pairs, nearly all in halides, and a like calculation of neutral oxygen vacancies was 0.8 eV off."}, "notes": ["Charges from +1 to −1 were calculated, in a supercell of 50 atoms whose images lie 9.6 Å apart. There, at one mean-value k-point, away from Γ, VASP relaxed nine defect structures with PBEsol, and then, with r²SCAN+rVV10, the best at each charge that the defect held. A relaxation stops, often at its first step in the second functional, once it is predicted to gain under 4 meV more in the first or 8 meV in the second, and that gain is counted. One that runs out of steps may have up to 50 meV left. The size correction (after Kumagai and Oba) uses a static permittivity of 14 to 81 by axis. Of three sites it is on the one that is lowest at a charge of −1, by 0.06 and 0.19 eV in PBEsol. Its other charges were started only there, and on another site its levels may differ.", "Only the nearest neighbours are listed, so longer bonds may be left out.", "The remaining notes are on the crystal's structure and ground state.", "The ground state's two gaps alone don't show whether spin–orbit coupling has inverted the bands.", "Without spin–orbit coupling, the gap in r²SCAN+rVV10 of a compound of Pb, Bi or Po can be far wider than the real one, as it is in PbTe and Bi₂Te₃.", "With spin–orbit coupling a gap in r²SCAN+rVV10 is usually too narrow, unless the bands are inverted, so it needn't be nearer the real one than the gap without."], "caution": "Some of these results are doubtful; see the notes after them.", "values": {"host_band_gap_eV": 0.84, "stable_charges": [1, -1], "transition_levels": [{"charges": "+1/-1", "above_valence_band_eV": 0.28, "below_conduction_band_eV": 0.56}], "formation_energy_with_fermi_level_at_valence_band_top_eV": {"+1": 0.73, "0": 1.24, "-1": 1.29}, "formation_energy_with_fermi_level_in_mid_gap_eV": 0.87, "growth_for_these_energies": {"favours_the_defect": "most", "chemical_potentials_from_elements_at_0_K_eV": {"As": 0.0, "Se": -0.34}, "in_equilibrium_with": ["elemental As", "solid Bi₈Se₉ from the Materials Project"]}}, "structure": {"cell": {"a": 14.923, "b": 4.044, "c": 9.557, "beta": 93.8}, "sites": [["Bi", "4i", 0.0217, 0, 0.2916], ["Bi", "4i", 0.2331, 0, 0.6989], ["Se", "4i", 0.1705, 0, 0.1391], ["Se", "4i", 0.3597, 0, 0.5049], ["Se", "4i", 0.4323, 0, 0.1439]], "relaxed_in": "r²SCAN+rVV10", "starting_structure": "a calculated one from the Materials Cloud three-dimensional crystals database, as copied in the data set Massive Atomic Diversity"}, "ground_state": {"method": "r²SCAN+rVV10", "program": "our DFT code", "energy_above_hull_meV_per_atom": 62, "magnetic_order": "none"}, "notes_on_the_results": {"notes": ["Aligned by the mean electrostatic potential, HSE06's valence-band top lies 0.17 eV below r²SCAN+rVV10's, and its conduction-band bottom 0.09 eV above r²SCAN+rVV10's, whose gap is 0.59 eV with the supercell's settings. These values leave out spin–orbit coupling, which narrows the ground state's gap by 0.23 eV. Unless it is said below, a deep level stays put while those edges move, so its depth changes by that edge's shift.", "The level (+1/−1) takes more than one electron at once (negative U), and there the charge 0 lies 0.23 eV higher.", "At a charge of −1, it has 3 Bi at 2.74 to 2.79 Å, where Se had 3 Bi at 2.74 to 2.87 Å. At a charge of +1, it has 3 Bi at 2.76 Å, where Se had 3 Bi at 2.74 to 2.87 Å.", "At a charge of +1 at least one starting structure didn't settle, or rearranged the whole cell, and is left out.", "The remaining notes are on the crystal's structure and ground state.", "The crystal lies 62 meV per atom above another structure of this formula, a measured one (COD 9011965) in space group R-3m."]}, "run_times": {"this_property": ["Our DFT code, r²SCAN single point, 2 runs (10 atoms): 9 s (40 k-points) and 14 s (144 k-points) on 4 vCPUs (AMD EPYC).", "Our DFT code, r²SCAN single point with band energies (10 atoms, 96 k-points, bands at 140 k-points): 14 s on 16 vCPUs (AMD EPYC).", "Our DFT code, r²SCAN single point with band energies, 5 runs (10 atoms): from 15 s (81 k-points, bands at 4 k-points) to 21 s (96 k-points, bands at 39 k-points) on 4 vCPUs (AMD EPYC), summing to 87 s.", "Our DFT code, HSE06 single point with band energies (10 atoms, 60 k-points, bands at 6 k-points): 3.0 min on 16 vCPUs (AMD EPYC).", "Our DFT code, r²SCAN DFPT Γ-point phonons, permittivity and Born charges with their ground state (10 atoms, 144 k-points, further k-points of its own for the field's response): 2.1 min on 16 vCPUs (AMD EPYC).", "pydefect, finite-size charge corrections, 8 runs: 2 to 3 s each on 4 vCPUs, summing to 18 s.", "Its runs, timed or not, include those on the perfect crystal, and any on an element, but not those behind its hull of competing phases."]}}